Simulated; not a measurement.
{"formula": "Cs2BeF4", "space_group": "Pnma", "property": "Seebeck coefficient against doping and temperature", "of": {"carriers": "holes"}, "method": {"name": "Boltzmann equation at a constant relaxation time, on HSE06's bands with spin–orbit coupling, as our own script fitted them to its levels and r²SCAN's", "program": "The DFT code and BoltzTraP2 26.3.1", "known_error": "In our only tests with gaps over 1 eV in r²SCAN, on three oxides and TiCoSb, whose gaps reach 2.2 eV, it fell short of all 14 measured coefficients, typically by a third."}, "notes": ["BoltzTraP2 interpolated the bands from 74 k-points that symmetry leaves distinct, and misses further points near the edges by about 1 meV.", "Each mass is that of one parabolic band with as many holes and the same conductivity or Seebeck coefficient.", "While one sign of carrier conducts, the coefficient depends on how the relaxation time changes with energy, and not on its length. The second set of values has scattering in proportion to the density of states, which in doped crystals missed measurements by more, nearly always falling short, and sometimes had the wrong sign.", "Doping only moves the Fermi level in the static crystal's bands, which is crude at 10²¹ per cm³. Phonon drag and polarons are left out, and whether the crystal can be so doped or so heated isn't calculated.", "The remaining notes are on the crystal's structure and ground state.", "The gap of a halide in r²SCAN is typically 25 to 35% too narrow, by our tests."], "caution": "Some of these results are doubtful; see the notes after them.", "values": {"net_doping_per_cm3": [1e+18, 1e+19, 1e+20, 1e+21], "seebeck_coefficient_microvolt_per_K": {"300 K": [762, 563, 366, 173], "600 K": [828, 630, 432, 234], "900 K": [868, 669, 471, 272]}, "seebeck_coefficient_with_scattering_by_density_of_states_microvolt_per_K": {"300 K": [697, 499, 302, 114], "600 K": [788, 589, 391, 194], "900 K": [838, 639, 441, 243]}, "seebeck_coefficient_by_axis_microvolt_per_K": {"a": {"300 K": [758, 560, 362, 165], "600 K": [812, 614, 416, 215], "900 K": [851, 652, 454, 255]}, "b": {"300 K": [768, 569, 372, 185], "600 K": [843, 644, 446, 249], "900 K": [878, 679, 481, 282]}, "c": {"300 K": [732, 534, 338, 166], "600 K": [885, 687, 490, 300], "900 K": [946, 748, 550, 354]}}, "conductivity_over_relaxation_time_1e18_per_ohm_m_s": {"300 K": [0.0026, 0.026, 0.26, 2.2], "600 K": [0.0012, 0.012, 0.11, 1.1], "900 K": [0.00068, 0.0068, 0.068, 0.64]}, "conductivity_over_relaxation_time_by_axis_1e18_per_ohm_m_s": {"a": {"300 K": [0.0043, 0.043, 0.43, 3.7], "600 K": [0.0018, 0.018, 0.17, 1.6], "900 K": [0.00096, 0.0095, 0.095, 0.88]}, "b": {"300 K": [0.0033, 0.033, 0.32, 2.8], "600 K": [0.0016, 0.016, 0.16, 1.5], "900 K": [0.001, 0.01, 0.1, 0.95]}, "c": {"300 K": [0.00019, 0.0019, 0.018, 0.13], "600 K": [9.5e-05, 0.00095, 0.0094, 0.089], "900 K": [7.7e-05, 0.00077, 0.0077, 0.076]}}, "fermi_level_below_the_valence_band_top_eV": {"300 K": [-0.18, -0.12, -0.06, 0.01], "600 K": [-0.42, -0.3, -0.18, -0.06], "900 K": [-0.69, -0.51, -0.33, -0.15]}, "conductivity_mass_in_electron_masses": {"300 K": [11, 11, 11, 13], "600 K": [24, 24, 25, 27], "900 K": [41, 42, 42, 44]}, "seebeck_mass_in_electron_masses": {"300 K": [8.0, 8.0, 7.9, 7.6], "600 K": [6.7, 6.7, 6.7, 6.4], "900 K": [6.0, 6.0, 6.0, 5.9]}, "highest_power_factor_over_relaxation_time_1e10_W_per_m_K2_s": {"300 K": 6.6, "600 K": 5.7, "900 K": 4.7}, "doping_at_that_power_factor_per_cm3": {"300 K": 8e+20, "600 K": 1e+21, "900 K": 1e+21}, "seebeck_coefficient_at_that_power_factor_microvolt_per_K": {"300 K": 189, "600 K": 234, "900 K": 272}, "gap_of_these_bands_eV": 9.05}, "structure": {"cell": {"a": 8.155, "b": 6.129, "c": 10.698}, "sites": [["Cs", "4c", 0.0149, 0.25, 0.1878], ["Cs", "4c", 0.3369, 0.25, 0.905], ["Be", "4c", 0.256, 0.25, 0.5838], ["F", "4c", 0.1947, 0.25, 0.4454], ["F", "4c", 0.4458, 0.25, 0.5918], ["F", "8d", 0.1872, 0.0425, 0.6494]], "relaxed_in": "r²SCAN", "starting_structure": "a calculated one from the Materials Project"}, "ground_state": {"method": "r²SCAN", "program": "dft", "energy_above_hull_meV_per_atom": 0, "magnetic_order": "none"}, "notes_on_the_results": {"notes": ["The holes are so heavy that they may hop rather than move in bands, which the calculation assumes.", "The bands are r²SCAN's, corrected by a fit to HSE06's own levels at 35 k-points. Near the edges the fit misses a point that is left out of it by about 2 meV, on average.", "The bands have a gap of 9.05 eV, against a gap of 7.86 eV in r²SCAN with spin–orbit coupling.", "Within 0.3 eV of their top, the valence bands have maxima at a point near k = (0, 0.3, 0) (2 valleys), at a point near k = (0, 0.27, 0.5) (2 valleys, 0.03 eV lower), at the zone-boundary point k = (0, 0.5, 0) (one valley, 0.07 eV lower), at the zone-boundary point k = (0, 0.5, 0.5) (one valley, 0.07 eV lower) and further off at other points. Here k is in the reciprocal axes of the conventional cell. Near the valence band's top the fit misses one of HSE06's own levels by 49 meV, so a valley there may be only the fit's, and the holes' masses and coefficients may be well off. Valleys with a barrier of under 15 meV between them count as one.", "The values without an axis are for grains of all orientations side by side. It can conduct under 5% as well along c as it does at best, so the coefficient there is of little use.", "The highest power factor is sought among the dopings of 10¹⁷ to 10²¹ per cm³ that give the coefficient the carriers' own sign, and leave the Fermi level within 0.5 eV of the gap. At 600 and 900 K it is still rising at one of those limits.", "The remaining notes are on the crystal's structure and ground state.", "Learned potentials relaxed some other structures of this formula and put them higher, and DFT didn't calculate them, so one may still be lower."]}, "run_times": {"this_property": ["r²SCAN+SOC single point with band energies, 4 runs (28 atoms, 24 k-points): from 31 s (bands at 5 k-points) to 1.8 min (bands at 63 k-points) on 16 vCPUs (Intel Xeon), summing to 4.1 min.", "Gaussian-process model of a hybrid's correction to the bands, 3 runs: 1 s each on 4 vCPUs (Intel Xeon), summing to 3 s.", "HSE06+SOC single point with band energies, 4 runs (28 atoms, 8 k-points, light settings): from 2.4 min (bands at 6 k-points) to 4.1 min (bands at 9 k-points) on 32 vCPUs (Intel Xeon), summing to 13 min.", "BoltzTraP2, band interpolation and Boltzmann transport (28 atoms, 36 bands, 74 irreducible k-points): 5 s on 4 vCPUs (Intel Xeon).", "BoltzTraP2, band interpolation and search for valleys (28 atoms, 36 bands, 74 irreducible k-points): 2 s on 4 vCPUs (Intel Xeon).", "Together these used 7.9 vCPU-hours."]}}